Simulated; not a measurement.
{"material": "amorphous Hf₅₈Si₂₄La₁₈ oxide", "family": "amorphous high-κ oxides", "design": {"base": "Hf", "second": "Si", "second_percent": 24, "third": "La", "third_percent": 18, "fourth": null, "fourth_percent": 0, "nitrogen": 0}, "nominal_atomic_percent": {"Hf": 19.93, "La": 6.19, "O": 65.64, "Si": 8.25}, "method": "One cell of this glass, which learned potentials quenched from the melt and DFT then relaxed. One cell's values scatter about the glass's. Springs kept the hot anions from pairing. So fast a quench leaves more disorder than a real glass has, and the composition may really crystallise or unmix. VASP then calculated the cells in r²SCAN+rVV10 at one k-point, without spin. A cell counts as relaxed if no force is over 0.15 eV/Å. A learned potential proposes how the ions follow a strain or a field, and directions in which it slides are pinned. That can leave one cell's modulus a fifth too high. The moduli are Voigt's averages, an upper bound. Neighbours are counted within 1.32 times the cation's usual distance to its three nearest anions, and their means are over the cations. The mean bond length averages each kind of bond's median. The formation energy is from the elements' crystals and molecules, whose runs had their own cutoff and k-meshes, with no correction. The electrons' responses are plain r²SCAN's. The spectrum is of independent electrons on a finer mesh, with the empty bands raised by HSE06's shift. Tauc's line is fitted where α is 30,000 to 200,000 per cm, and no gap is given where it ends well below the cells' lowest transitions. The index is at 633 nm, from ε∞ in a finite field, with that spectrum's dispersion.", "check_against_measurements": {"summary": "Against measurements on dense films and bulk glasses of oxides and oxynitrides, this method's mean error, and its root-mean-square error in a change, were: density 1% low and 5% (45 cases); Young's modulus 18% low and 21% (29 cases); index 1% high and 3% (34 cases); dielectric constant κ 3% low and 37% (76 cases); Tauc gap 13% low and 23% (31 cases, and 1 with no value). Over amorphous materials of all sorts, they were 1% high and 2% for 50 bond lengths, and 1% high and 13% for 53 coordination numbers. No formation energy or thermal conductivity was compared.", "properties": {"density": {"bar": "met", "least_change_taken_as_resolved": "12%"}, "Young's modulus": {"bar": "missed, with an error in a change of 21% (23% among films), against a bar of 11% and 64% for predicting no change", "least_change_taken_as_resolved": "26%"}, "refractive index": {"bar": "missed, with an error in a change of 4.1% among films, against a bar of 3.5% and 19% for predicting no change", "least_change_taken_as_resolved": "7%"}, "dielectric constant κ": {"bar": "missed, with an error in a change of 37% (45% among films), against a bar of 15% and 90% for predicting no change", "least_change_taken_as_resolved": "57%"}, "Tauc gap": {"bar": "missed, with an error in a change of 23%, against a bar of 9% and 39% for predicting no change", "least_change_taken_as_resolved": "26%"}, "mean bond length": {"bar": "missed, with an error in a change of 2.7% among films, against a bar of 2% and 22% for predicting no change", "least_change_taken_as_resolved": "4%"}, "mean coordination number": {"bar": "missed, with an error in a change of 13% (15% among films), against a bar of 10% and 69% for predicting no change", "least_change_taken_as_resolved": "17%"}}}, "atoms_in_the_cell": {"Hf": 19, "La": 6, "O": 63, "Si": 8}, "density_g_per_cm3": 7.158, "youngs_modulus_gpa": 104.338, "mean_coordination": 5.879, "mean_bond_length_angstrom": 2.107, "formation_energy_ev_per_atom": -3.572, "bulk_modulus_gpa": 102.121, "shear_modulus_gpa": 39.233, "failures": [], "structure_from_the_learned_potential": {"cubic_cell_side_angstrom": 10.83, "positions_angstrom": {"Hf": [[5.656, 0.938, 0.595], [3.999, 10.639, 3.247], [6.761, 1.619, 4.028], [2.493, 8.819, 5.828], [1.013, 1.792, 3.896], [0.281, 8.925, 3.535], [2.028, 10.229, 0.314], [4.431, 5.997, 6.724], [1.914, 7.36, 9.073], [1.981, 1.006, 7.672], [9.384, 0.607, 1.774], [3.509, 3.492, 2.259], [6.352, 4.905, 4.212], [2.626, 7.312, 1.827], [3.744, 2.747, 5.432], [1.779, 5.519, 4.549], [9.472, 4.465, 4.498], [5.277, 3.702, 9.702], [10.282, 10.186, 9.107]], "La": [[9.427, 0.122, 5.789], [5.372, 7.855, 9.746], [8.512, 2.883, 9.87], [9.369, 7.025, 10.829], [9.982, 7.372, 6.891], [5.428, 0.19, 6.999]], "O": [[3.788, 7.374, 8.113], [1.913, 1.508, 5.651], [8.274, 6.064, 3.635], [1.0, 6.353, 0.878], [3.94, 1.976, 7.244], [5.141, 4.291, 5.809], [7.978, 5.035, 6.049], [6.223, 6.364, 7.667], [5.847, 1.793, 9.561], [9.443, 8.166, 2.28], [4.525, 2.821, 0.669], [3.167, 10.213, 7.037], [9.83, 4.703, 0.601], [0.1, 8.145, 9.441], [3.017, 5.443, 2.626], [3.955, 4.585, 8.431], [1.388, 7.241, 3.551], [6.901, 8.317, 3.323], [1.416, 7.751, 7.221], [1.634, 10.329, 9.187], [3.002, 8.148, 10.711], [2.26, 3.57, 4.091], [5.031, 3.285, 3.576], [3.131, 6.863, 5.397], [2.557, 4.574, 6.446], [2.374, 9.804, 4.029], [1.827, 2.858, 8.47], [5.61, 6.728, 4.916], [7.259, 1.08, 5.863], [4.82, 5.607, 10.77], [7.791, 1.411, 0.873], [0.005, 0.727, 7.603], [3.921, 10.577, 1.112], [5.877, 5.457, 2.38], [8.308, 0.506, 3.471], [7.02, 6.879, 0.405], [9.348, 9.413, 7.478], [1.448, 8.996, 1.783], [2.883, 1.551, 2.917], [4.887, 9.302, 4.865], [6.861, 4.207, 0.173], [0.53, 9.231, 5.516], [7.718, 3.428, 3.885], [1.508, 5.446, 8.832], [10.781, 0.097, 3.436], [4.766, 1.085, 4.838], [6.567, 9.401, 8.257], [9.209, 8.371, 4.704], [5.812, 0.587, 2.577], [8.386, 0.523, 9.08], [8.727, 5.886, 8.477], [8.596, 9.057, 10.028], [6.88, 3.952, 8.33], [2.047, 1.382, 0.35], [0.012, 5.525, 5.521], [1.525, 3.779, 0.994], [10.609, 2.265, 10.138], [10.756, 2.105, 1.917], [6.311, 10.074, 10.611], [10.608, 10.521, 0.408], [10.271, 2.658, 4.778], [0.117, 4.864, 3.022], [4.339, 8.12, 2.711]], "Si": [[7.477, 10.049, 9.44], [0.801, 2.345, 0.502], [8.396, 7.697, 3.465], [7.479, 5.302, 7.617], [6.208, 5.555, 0.828], [0.367, 4.941, 1.397], [5.42, 8.054, 3.956], [2.357, 4.295, 8.081]]}}, "structure_relaxed_by_dft": {"cubic_cell_side_angstrom": 10.818, "positions_angstrom": {"Hf": [[5.646, 0.932, 0.601], [4.002, 10.63, 3.247], [6.746, 1.625, 4.04], [2.502, 8.817, 5.812], [1.033, 1.764, 3.884], [0.273, 8.911, 3.528], [2.028, 10.207, 0.319], [4.427, 5.988, 6.725], [1.923, 7.359, 9.056], [1.985, 1.009, 7.659], [9.375, 0.605, 1.771], [3.519, 3.499, 2.254], [6.346, 4.896, 4.214], [2.618, 7.301, 1.827], [3.733, 2.746, 5.421], [1.783, 5.512, 4.542], [9.474, 4.454, 4.48], [5.254, 3.661, 9.665], [10.281, 10.197, 9.099]], "La": [[9.42, 0.125, 5.781], [5.375, 7.846, 9.741], [8.516, 2.91, 9.861], [9.367, 7.023, 10.803], [9.98, 7.369, 6.877], [5.436, 0.23, 7.032]], "O": [[3.787, 7.369, 8.105], [1.916, 1.514, 5.653], [8.254, 6.052, 3.62], [1.0, 6.345, 0.875], [3.931, 1.999, 7.251], [5.129, 4.286, 5.806], [7.971, 5.041, 6.042], [6.218, 6.358, 7.666], [5.786, 1.741, 9.512], [9.423, 8.155, 2.266], [4.533, 2.806, 0.666], [3.172, 10.209, 7.031], [9.816, 4.687, 0.58], [0.109, 8.153, 9.422], [3.01, 5.444, 2.633], [3.939, 4.587, 8.413], [1.401, 7.244, 3.56], [6.883, 8.315, 3.315], [1.425, 7.757, 7.208], [1.645, 10.333, 9.176], [2.999, 8.149, 10.7], [2.26, 3.563, 4.07], [5.03, 3.271, 3.585], [3.134, 6.856, 5.396], [2.542, 4.561, 6.43], [2.352, 9.842, 4.028], [1.82, 2.854, 8.476], [5.612, 6.719, 4.919], [7.259, 1.083, 5.873], [4.793, 5.59, 10.749], [7.782, 1.414, 0.859], [0.006, 0.737, 7.589], [3.923, 10.556, 1.121], [5.848, 5.425, 2.372], [8.288, 0.517, 3.459], [7.017, 6.843, 0.397], [9.339, 9.406, 7.486], [1.449, 8.987, 1.791], [2.902, 1.564, 2.915], [4.857, 9.282, 4.873], [6.829, 4.17, 0.165], [0.523, 9.218, 5.509], [7.714, 3.423, 3.902], [1.487, 5.451, 8.809], [10.75, 0.093, 3.424], [4.766, 1.08, 4.846], [6.561, 9.389, 8.25], [9.192, 8.359, 4.697], [5.804, 0.599, 2.578], [8.366, 0.542, 9.062], [8.721, 5.868, 8.485], [8.598, 9.078, 10.041], [6.86, 3.936, 8.31], [2.071, 1.374, 0.364], [0.013, 5.524, 5.506], [1.533, 3.774, 0.987], [10.601, 2.225, 10.131], [10.762, 2.098, 1.919], [6.295, 10.055, 10.598], [10.614, 10.505, 0.414], [10.278, 2.649, 4.762], [0.117, 4.86, 3.007], [4.323, 8.108, 2.717]], "Si": [[7.47, 10.048, 9.433], [0.817, 2.329, 0.501], [8.376, 7.686, 3.454], [7.471, 5.292, 7.61], [6.184, 5.524, 0.817], [0.367, 4.928, 1.384], [5.406, 8.04, 3.961], [2.339, 4.293, 8.067]]}}, "run_times": ["melt and quench on the learned potential PET-MAD-S 1.6 (with VASP's single points, to correct its pressure), 6 runs (96 to 102 atoms): 6,900 to 11,826 s each on 4 vCPUs (AMD EPYC).", "r²SCAN+rVV10 relaxation in VASP, 6 runs (96 to 102 atoms): 470 to 3,016 s each on 16 vCPUs (AMD EPYC, Intel Xeon).", "r²SCAN response to a field in VASP, 4 runs (99 to 102 atoms): 1,252 to 2,500 s each on 16 vCPUs (AMD EPYC, Intel Xeon).", "r²SCAN+rVV10 force constants in VASP, 4 runs (99 to 102 atoms): 678 to 1,124 s each on 16 vCPUs (AMD EPYC, Intel Xeon).", "r²SCAN+rVV10 elastic constants in VASP, 6 runs (96 to 102 atoms): 1,005 to 2,796 s each on 16 vCPUs (AMD EPYC, Intel Xeon).", "HSE06 levels in VASP, 4 runs (99 to 102 atoms): 224 to 412 s each on 16 vCPUs (AMD EPYC, Intel Xeon).", "r²SCAN optical spectrum in VASP, 4 runs (99 to 102 atoms): 648 to 1,313 s each on 16 vCPUs (AMD EPYC, Intel Xeon)."]}